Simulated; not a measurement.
{"formula": "YCu6Si2", "space_group": "P4/mmm", "property": "orbital make-up of the electronic states", "method": {"name": "r²SCAN, with Löwdin's projections of the states", "program": "our DFT code", "known_error": "In our tests on 61 crystals, our DFT code and VASP agreed within 0.05 eV on a centre and 1 point on a share nine times in ten, but another choice of orbitals often changes a share by 10 to 60% of itself, and typically moves a centre by 0.1 eV, or by 0.3 for an early metal's d and 0.7 for a metal's p."}, "notes": ["Our DFT code projects the states on free atoms' orbitals, made orthogonal by Löwdin's method, and our own script averages over energy, so counts and shares are approximate.", "A shell's centre is the mean energy of the middle 80% of its filled states, over all its element's atoms, and its marks are the means around their 10% and 90% points. Its count includes its share of the bonds, so a formally empty shell has one too.", "Energies are from the Fermi level, and states are counted down to −12 eV, or −17 for Y 4d and Si 3p. A shell may have gaps between its marks, so its centre is a mean and needn't be a level. Weight in a distant band can pull a mark far out, and the centre too.", "Densities of states are of both spins, and are converged to about 5%, except beside narrow peaks and in dips. Those at the Fermi level are averaged over about 0.1 eV, so beside a steep edge they take in its tail.", "The rest of the states lies in shells that aren't named, such as most elements' outer s, or in no orbital, as between the atoms. Most metals' empty p shells aren't projected on, so their neighbours' counts and shares take in part of that weight.", "The d shell of Y is wide enough to take in part of the neighbours' states, so its weight in the filled states and at the Fermi level can be too high."], "values": {"filled_shells": {"Y 4d": {"electrons_per_atom": 2.3, "centre_eV": -2.86, "lower_mark_eV": -8.0, "upper_mark_eV": -0.4}, "Cu 3d": {"electrons_per_atom": 9.8, "centre_eV": -3.34, "lower_mark_eV": -4.7, "upper_mark_eV": -2.0}, "Si 3p": {"electrons_per_atom": 3.3, "centre_eV": -3.9, "lower_mark_eV": -7.1, "upper_mark_eV": -1.0}}, "states_at_the_fermi_level_per_eV_per_atom": 0.33, "mean_states_per_eV_per_atom_in_ranges_from_the_fermi_level": {"−1.5 to 0 eV": 0.39, "−0.3 to 0 eV": 0.32, "0 to 0.3 eV": 0.32, "0 to 1.5 eV": 0.26}, "shares_at_the_fermi_level_percent": {"Y 4d": 23, "Cu 3d": 22, "Si 3p": 18, "the rest": 37}, "states_at_the_fermi_level_per_eV_per_atom_of_its_element": {"Y 4d": 0.67, "Cu 3d": 0.11, "Si 3p": 0.26}}, "structure": {"cell": {"a": 4.004, "c": 7.748}, "sites": [["Y", "1a", 0, 0, 0], ["Cu", "1b", 0, 0, 0.5], ["Cu", "1d", 0.5, 0.5, 0.5], ["Cu", "4i", 0, 0.5, 0.3093], ["Si", "2h", 0.5, 0.5, 0.1529]], "relaxed_in": "r²SCAN", "starting_structure": "a calculated one from the Alexandria database"}, "ground_state": {"method": "r²SCAN", "program": "our DFT code", "energy_above_hull_meV_per_atom": 40, "magnetic_order": "none"}, "notes_on_the_results": {"notes": ["Within 1.5 eV of the Fermi level the density of states, per eV and atom and averaged over about 0.1 eV, is highest (0.61) at the lower end of that range. Within 1.5 eV of the Fermi level it is lowest (0.21) at +1.25 eV."]}, "run_times": {"this_property": ["Our DFT code, r²SCAN single point with density of states (9 atoms, 405 k-points, 2,304-point k-mesh for the density of states): 14 s on 16 vCPUs (AMD EPYC)."]}}